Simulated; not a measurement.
{"formula": "LaMgZn2Ge2", "space_group": "P-3m1", "property": "Bader charges", "method": {"name": "r²SCAN, with Bader's analysis of the density", "program": "our DFT code", "known_error": "In our tests on over 100 crystals, our DFT code's and VASP's mean charges of an element differed by 0.01 e in the median, and by about 0.3 e at most, in perchlorates, where our DFT code's match a calculation with all the electrons."}, "notes": ["A Bader charge is not an oxidation state: in a salt it's usually smaller, and in an alloy it also counts how the atoms share the space.", "Our own script averages the atoms' charges, and gives any maximum of the density on a bond between two like atoms of a non-metal or metalloid to those atoms.", "Electrons between the atoms, as in an electride, count as an atom's unless the density has a maximum there."], "values": {"mean_charges_e": {"La": 1.45, "Mg": 1.56, "Zn": -0.21, "Ge": -1.3}, "mean_basin_volumes_Å3": {"La": 23.5, "Mg": 6.3, "Zn": 18.0, "Ge": 26.7}}, "structure": {"cell": {"a": 4.407, "c": 7.089}, "sites": [["La", "1a", 0, 0, 0], ["Mg", "1b", 0, 0, 0.5], ["Zn", "2d", "1/3", "2/3", 0.3216], ["Ge", "2d", "1/3", "2/3", 0.7242]], "relaxed_in": "r²SCAN", "starting_structure": "a calculated one from the Alexandria database"}, "ground_state": {"method": "r²SCAN", "program": "our DFT code", "energy_above_hull_meV_per_atom": 60, "magnetic_order": "none"}, "run_times": {"this_property": ["Our DFT code, r²SCAN single point with Bader charges (6 atoms, 847 k-points): 14 s on 4 vCPUs (AMD EPYC)."]}}